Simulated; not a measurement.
{"material": "amorphous Ge₂₇Sb₂₅S₂₄Se₂₄", "nominal_atomic_percent": {"Ge": 27.0, "S": 24.0, "Sb": 25.0, "Se": 24.0}, "how_its_cells_were_made": "A learned potential (a NEP) cooled 6 melts of about 100 atoms (starting temperature 1200 K) at 0.7 K/ps, under 0.3 GPa, and another, PET-MAD, annealed them. VASP, in r²SCAN+rVV10 without spin, then relaxed each glass's atoms and volume at 0 K. The melts were cooled under a load, which was chosen to bring six trial glasses near their measured densities. So fast a quench leaves more disorder than a real glass has, and the composition may really crystallise or unmix.", "cell": "Number 3 of 6. One cell's values scatter about the glass's.", "atoms_in_the_cell": {"Ge": 26, "S": 23, "Sb": 24, "Se": 23}, "structure": {"method": "A learned potential's quench, last relaxed in r²SCAN+rVV10 by our DFT code.", "cubic_cell_side_angstrom": 13.956, "positions_angstrom": {"Ge": [[11.07, 5.75, 11.56], [5.38, 9.45, 5.07], [0.7, 11.97, 1.5], [5.78, 0.92, 9.57], [10.26, 12.69, 8.33], [4.04, 13.19, 2.83], [5.21, 6.66, 5.77], [2.36, 8.1, 8.93], [2.41, 4.43, 4.78], [1.44, 5.79, 13.48], [10.74, 12.77, 1.15], [13.14, 3.92, 3.4], [1.76, 11.71, 5.46], [7.12, 5.33, 3.23], [0.01, 5.67, 7.19], [6.71, 6.29, 13.36], [11.65, 5.72, 0.01], [11.41, 12.77, 11.55], [0.24, 7.66, 5.8], [2.25, 8.92, 2.55], [8.73, 6.39, 6.21], [8.73, 7.81, 13.21], [10.39, 12.61, 4.52], [10.08, 3.97, 4.25], [9.1, 10.31, 13.12], [11.79, 1.88, 6.64]], "S": [[10.38, 13.9, 13.2], [11.49, 2.21, 4.2], [0.2, 9.98, 2.64], [4.31, 8.98, 8.26], [5.94, 9.26, 2.85], [2.28, 2.61, 11.35], [5.67, 4.57, 4.71], [6.62, 13.53, 8.0], [8.16, 7.08, 4.14], [0.36, 3.9, 5.86], [10.55, 10.55, 0.91], [11.11, 0.23, 9.84], [12.55, 6.78, 10.25], [8.53, 3.69, 2.64], [13.48, 0.33, 6.29], [1.12, 9.13, 7.33], [3.51, 5.26, 6.76], [9.08, 4.12, 6.22], [11.54, 5.58, 3.88], [9.24, 6.99, 11.15], [7.61, 10.07, 8.18], [9.29, 13.63, 2.66], [3.16, 10.14, 4.39]], "Sb": [[13.39, 2.21, 13.28], [0.87, 0.62, 8.33], [10.52, 8.15, 7.19], [4.77, 0.3, 13.34], [2.86, 4.1, 1.08], [6.32, 8.6, 9.68], [4.23, 3.45, 12.55], [7.39, 11.26, 2.83], [6.32, 1.33, 4.75], [12.89, 11.4, 5.33], [7.91, 12.06, 9.55], [3.22, 13.12, 7.4], [3.05, 7.87, 12.87], [0.56, 11.95, 9.5], [8.04, 3.97, 10.66], [11.97, 8.68, 4.73], [0.46, 4.26, 11.5], [12.24, 10.85, 8.12], [5.67, 12.45, 4.81], [2.12, 5.45, 8.85], [3.89, 1.73, 6.27], [6.48, 10.81, 13.62], [11.55, 5.68, 8.25], [4.79, 6.11, 11.46]], "Se": [[11.63, 3.48, 0.82], [10.46, 10.59, 11.11], [4.96, 2.81, 8.43], [13.57, 6.98, 0.53], [1.54, 6.82, 3.97], [6.79, 6.33, 7.64], [7.62, 1.43, 10.98], [1.55, 8.91, 11.01], [3.83, 12.11, 0.64], [4.1, 13.71, 10.81], [5.62, 6.06, 1.51], [1.75, 13.37, 3.55], [5.33, 10.48, 11.3], [12.72, 13.42, 2.19], [9.75, 0.24, 6.45], [4.86, 1.48, 2.55], [10.61, 3.52, 10.82], [7.16, 13.27, 13.36], [1.33, 2.02, 1.06], [8.96, 10.65, 4.8], [7.8, 4.18, 13.23], [9.97, 6.95, 1.11], [13.71, 12.47, 11.94]]}}, "density": {"method": "The volume that VASP's r²SCAN+rVV10 gave after the learned potential's quench.", "known_error": "It was about 4% under the measured density in 32 chalcogenide glasses and films.", "g_per_cm3": 4.5}, "thermal_conductivity": {"method": "Calculated by the harmonic theory of Allen and Feldman, in r²SCAN+rVV10 without spin, by our plane-wave PAW DFT code. That relaxed the cell's atoms again at its volume, to 0.003 eV/Å, and found its force constants by perturbation theory, at 300 eV and Γ. They were interpolated to 4×4×4 wavevectors, with the long-ranged forces of the Born charges. A mode's diffusivity sums its couplings to the others by the heat flux, and we gave that sum's delta function a Gaussian's standard deviation of 0.46 meV, which is four spacings of the lower half of the modes. The modes have Bose–Einstein statistics, and the structure is frozen at every temperature. Anharmonicity, the long free paths of sound waves, any electrons' heat and a film's interfaces are left out.", "known_error": "It usually reads low, and it failed its check on changes. For about 35 chalcogenide glasses and films at room temperature, it gave a median of about 0.75 of the measured value, and 0.6 to 1.15 for eight in ten. Most bulk selenides read about 0.7, as did Ge₂Sb₂Te₅, the best-measured film, while one laboratory's films and two Te-rich glasses mostly read high. It followed the changes among bulk Ge–Ga–Se glasses, but among like tellurides it did worse than assuming none. Other temperatures are unchecked, and many such glasses soften or crystallise below 600 K.", "at_300_k_w_per_m_k": 0.165, "along_x_y_and_z_at_300_k_w_per_m_k": [0.198, 0.137, 0.16], "by_temperature_w_per_m_k": {"100 K": 0.148, "150 K": 0.157, "200 K": 0.161, "250 K": 0.164, "300 K": 0.165, "400 K": 0.166, "500 K": 0.167, "600 K": 0.167}}, "dielectric_response": {"method": "Perturbation theory in r²SCAN+rVV10 by our DFT code, on one shifted k-point, with the ions' part from the harmonic modes at Γ. One soft mode can dominate that part in a cell.", "known_error": "These weren't checked against measurements, and defect levels in a quenched cell's gap can inflate them. In 99 chalcogenide cells the electronic constant was a median 6% above that of a method in VASP, and the static one 9%. In this cell, the program warned that the k-points may be too few for this response.", "electronic_dielectric_constant": 10.3, "static_dielectric_constant": 20.7, "mean_born_charges_e": {"Ge": 2.21, "S": -2.11, "Sb": 1.3, "Se": -1.74}}, "run_times": ["r²SCAN+rVV10 relaxation, perturbation theory with a field and Allen–Feldman sums in our DFT code (96 atoms): 693 s on 16 vCPUs (AMD EPYC)."]}